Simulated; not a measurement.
{"formula": "SrCaCdP2", "space_group": "Cmc2_1", "property": "relaxed structure and formation energy", "method": {"name": "r²SCAN+rVV10", "program": "dft"}, "notes": ["A learned potential took the relaxation's first steps, and DFT finished it. No distortion of lower symmetry was looked for, except any that an order of spins or orbitals brings, so the crystal may be unstable against one.", "The hull is built from a list of measured and predicted phases of these elements, in the same method. Most of those were relaxed by a learned potential and then loosely by DFT, which in a few left the potential's cell as it was.", "A label such as P1 counts that element's sites, in the structure's order.", "Our list of phases has no other structure of this formula, so none was compared.", "The gap in r²SCAN+rVV10 is typically 20 to 30% too narrow, by our tests."], "structure": {"cell": {"a": 4.261, "b": 16.731, "c": 6.913}, "sites": [["Sr", "4a", 0, 0.199, 0], ["Ca", "4a", 0, 0.0296, 0.3184], ["Cd", "4a", 0, 0.4023, 0.1529], ["P", "4a", 0, 0.1727, 0.5435], ["P", "4a", 0, 0.4416, 0.5287]], "relaxed_in": "r²SCAN+rVV10", "before_relaxation": {"source": "a calculated one, made by putting other elements into a structure from the Materials Project or the Crystallography Open Database and relaxing it with the learned potential PET-OMat", "space_group": "Cmc2_1", "cell": {"a": 4.295, "b": 16.85, "c": 7.029}, "sites": [["Sr", "4a", 0, 0.1991, 0], ["Ca", "4a", 0, 0.0306, 0.3256], ["Cd", "4a", 0, 0.4031, 0.1594], ["P", "4a", 0, 0.1732, 0.5512], ["P", "4a", 0, 0.4411, 0.535]]}}, "values": {"formation_energy_eV_per_atom": -1.124, "energy_above_hull_meV_per_atom": 0, "cohesive_energy_eV_per_atom": 3.64, "band_gap_eV": 1.38, "gap_is_direct": false, "least_direct_gap_eV": 1.53, "density_g_per_cm3": 4.07, "volume_Å3_per_atom": 24.64, "magnetic_order": "none", "dimensions_of_bonding": 3, "is_polar": true, "nearest_neighbours_Å": {"Cd–P": 2.59, "Ca–P": 2.86, "Sr–P": 3.04}, "neighbours": {"Sr": "6 P (5 at 3.04 to 3.19 and 1 at 3.78 Å), 3 Cd (1 at 3.56 and 2 at 3.63 Å) and 1 Ca at 3.59 Å [SrP₆ octahedron, uneven bonds, angles 81 to 101°]", "Ca": "5 P (1 at 2.86, 2 at 2.96 and 2 at 2.97 Å) and 4 Cd (2 at 3.22 and 2 at 3.34 Å)", "Cd": "4 P (2 at 2.59, 1 at 2.68 and 1 at 2.75 Å) and 4 Ca (2 at 3.22 and 2 at 3.34 Å) [CdP₄ tetrahedron, angles 94 to 114°]", "P1": "2 Cd at 2.59 Å (111° apart), 1 Ca at 2.86 Å and 4 Sr (2 at 3.04, 1 at 3.19 and 1 at 3.78 Å)", "P2": "2 Cd at 2.68 and 2.75 Å, 4 Ca (2 at 2.96 and 2 at 2.97 Å) and 2 Sr at 3.18 Å"}, "shortest_distances_of_other_pairs_Å": {"Ca–Ca": 3.6}, "lowest_mixture_of_other_formulas": [{"formula": "Ca2CdP2", "space_group": "Cmc2_1", "share_of_atoms": 0.5, "formation_energy_eV_per_atom": -1.091, "structure_is_from": "the Materials Project"}, {"formula": "Sr2CdP2", "space_group": "Cmc2_1", "share_of_atoms": 0.5, "formation_energy_eV_per_atom": -1.1, "structure_is_by_analogy": true}], "energy_above_that_mixture_meV_per_atom": -29}, "notes_on_the_results": {"notes": ["Through its 6 P, Sr shares a face with 1 Ca, edges with 6 Sr, 1 Ca and 3 Cd, and corners with 2 Sr (Sr–P–Sr 165°), 7 Ca and 6 Cd. Through its 5 P, Ca shares a face with 1 Sr, edges with 1 Sr, 4 Ca and 4 Cd, and corners with 7 Sr, 4 Ca (Ca–P–Ca 140°) and 2 Cd. Through its 4 P, Cd shares edges with 3 Sr and 4 Ca, and corners with 6 Sr, 2 Ca and 4 Cd (Cd–P–Cd 111 to 122°).", "The formation energy is relative to fcc Sr (ferromagnetic in r²SCAN+rVV10, unlike the real metal; the moments lower that metal by about 8 meV per Sr atom), fcc Ca, hcp Cd and black P (measured enthalpies usually start from red P or else from white P, which lies higher).", "The relaxed crystal is itself among the listed phases, one from OQMD.", "No moments survive from a start with parallel spins.", "The band gap is indirect, from Γ to the zone-boundary point k = (0, 1, 0). The least direct gap lies at Γ. Here k is in the reciprocal axes of the conventional cell."], "on_the_method": {"known_error": "On compounds with a large volume per atom in our tests, it missed measured formation enthalpies by 0.06 eV per atom and volumes by 1.7% on average. Its competing phases and elements may have used any of our builds. Put on one zero, their energies agreed within 0.13 meV per atom in nine of ten, but about one magnetic run in fifty ended in another state."}}, "run_times": {"relaxation_and_ground_state": ["The learned potential PET-MAD, first guess at the structure, which DFT may not use (10 atoms): 10 s on 4 vCPUs (AMD EPYC).", "r²SCAN+rVV10 single point, 2 runs (10 atoms): 14 s (162 k-points) and 20 s (48 k-points, spin-polarised) on 4 vCPUs.", "r²SCAN+rVV10 relaxation (10 atoms, 48 k-points, 6 steps): 23 s on 4 vCPUs (Intel Xeon).", "r²SCAN+rVV10 single point with band energies (10 atoms, 48 k-points, bands at 67 k-points): 9 s on 16 vCPUs (AMD EPYC).", "r²SCAN+rVV10 single point with band energies (10 atoms, 48 k-points, bands at 8 k-points): 13 s on 4 vCPUs (Intel Xeon).", "Together these used 7.7 vCPU-minutes."]}}